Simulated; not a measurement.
{"formula": "PuH2CP2O6", "space_group": "C2/m", "property": "magnetic ground state among collinear orders", "method": {"name": "r²SCAN+U (U = 1 eV on Pu)", "program": "dft", "known_error": "Our tests don't give its error for the magnetic order of a compound of Np or Pu, and it can choose the wrong order, or give one to a crystal that really has none."}, "notes": ["The moments are spins alone, and a site's is that within a sphere whose radius is about 0.4 of its atom's shortest bond.", "The values with spin–orbit coupling rest on a further run, with no atom moved and the spins started along c. All the others leave it out.", "The moments on plutonium are the spins alone, without the orbital moment, which opposes the spin and is usually as large or larger. The real moments on plutonium, and their order, may be quite different, or they may vanish."], "caution": "Some of these results are doubtful; see the notes after them.", "values": {"magnetic_order": "ferromagnetic", "kind_of_order_is_decided_in_this_method": false, "net_moment_μB_per_formula_unit": 4.0, "magnetisation_T": 0.33, "site_moments_μB": {"Pu": 3.62}, "with_spin_orbit": {"sizes_of_spin_moments_μB": {"Pu": 3.46}, "net_spin_moment_μB_per_formula_unit": 3.85}, "without_it_on_the_same_k_points": {"sizes_of_spin_moments_μB": {"Pu": 3.62}, "net_spin_moment_μB_per_formula_unit": 4.0}, "list_of_orders": [{"order": "spins opposed in all of the Pu–Pu pairs at 4.15 Å, all at 5.24 Å and none at 6.35 Å", "energy_meV_per_magnetic_atom": -0.4}, {"order": "spins opposed in all of the Pu–Pu pairs at 4.15 Å, all at 5.24 Å and all at 6.35 Å", "energy_meV_per_magnetic_atom": -0.4}, {"order": "spins opposed in all of the Pu–Pu pairs at 4.15 Å, none at 5.24 Å and none at 6.35 Å", "energy_meV_per_magnetic_atom": -0.1}, {"order": "spins opposed in none of the Pu–Pu pairs at 4.15 Å, none at 5.24 Å and all at 6.35 Å", "energy_meV_per_magnetic_atom": -0.1}, {"order": "parallel spins", "energy_meV_per_magnetic_atom": 0}]}, "structure": {"cell": {"a": 8.25, "b": 13.766, "c": 5.395, "beta": 113.78}, "sites": [["Pu", "4g", 0, 0.2305, 0], ["H", "4i", 0.094, 0, 0.7579], ["H", "4i", 0.318, 0, 0.985], ["C", "4i", 0.2296, 0, 0.7695], ["P", "8j", 0.2426, 0.3848, 0.3639], ["O", "8j", 0.0476, 0.3604, 0.2855], ["O", "8j", 0.1438, 0.1197, 0.3329], ["O", "8j", 0.2015, 0.1922, 0.7978]], "relaxed_in": "r²SCAN+U (U = 1 eV on Pu)", "starting_structure": "a calculated one from the Materials Project"}, "ground_state": {"method": "r²SCAN+U", "program": "dft", "energy_above_hull_meV_per_atom": 86}, "notes_on_the_results": {"notes": ["By their coarse meshes of k-points, the list's energies can be several meV off.", "The lowest orders that were compared lie within 1 meV per magnetic atom of each other, so in this method the crystal would order only below about 10 K, if at all, unless other pairs of spins couple more strongly.", "The magnetic order is undecided, since the lowest states are too close to rank with confidence. One of them has opposed spins and no net moment, and the values are for another.", "No state is clearly lower than this one, of those found from 16 collinear starts. The list's distances and energies, per Pu, are from rougher runs with fewer k-points, on the structure relaxed from parallel spins. With the full k-points, and relaxed only where that promised a gain, the best other state lies 0.4 meV per Pu lower. That is so slight that parallel spins are shown by convention. The gap depends on the order: in r²SCAN+U and on the same k-points, another state, with opposed spins and no net moment, has a gap that is 0.06 eV wider. In the rougher runs, an opposed order at +0.5 meV per Pu has a gap in r²SCAN+U that is 0.14 eV wider than parallel spins'. The list leaves out further states, from 0.0 up.", "An order of the f orbitals strains the crystal by up to 1.0% and shifts atoms by up to 0.06 Å, which is averaged out in the structure that is given. Before that averaging, Pu has 8 O at 2.28 to 2.51 Å.", "The electrons with a U may settle in several states, and this is the lowest that a search found in this cell. The orbitals with a U have less symmetry than the starting structure, and the atoms were free to follow. An order of f orbitals can distort a crystal far more here than it really does. A run that starts from free atoms' orbitals, with high parallel spins, ends instead in another insulating state. That lies 7 meV per atom above the lowest state that a search of the orbitals finds, with both on a starting guess that a learned potential had relaxed and DFT hadn't."]}}